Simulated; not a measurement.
{"formula": "Ca4GeN4", "space_group": "P2_1/c", "property": "spin–orbit splittings at the band edges", "method": {"name": "r²SCAN with spin–orbit coupling", "program": "dft", "known_error": "In our tests on 11 semiconductors with no atom heavier than tellurium, r²SCAN's split-off energies were typically 5% under the measured ones (in Carrier and Wei, arXiv:cond-mat/0403409), while its gaps are usually too narrow, and its spin splittings have had only one test against measurement (Sakano et al., arXiv:1205.3005)."}, "notes": ["The bands, and so the gap, were made self-consistent with spin–orbit coupling, with no atom moved.", "The crystal has an inversion, which with time reversal keeps every level twofold, so no band's spins are split.", "The remaining notes are on the crystal's structure and ground state.", "The gap in r²SCAN is typically 20 to 30% too narrow, by our tests."], "values": {"r²SCAN_gap_without_the_coupling_eV": 1.84, "r²SCAN_gap_with_the_coupling_eV": 1.84, "valence_top_at": "Γ", "conduction_bottom_at": "Γ", "valence_spin_splitting_meV": 0, "valence_spin_splitting_coefficient_α_eV_Å": 0, "conduction_spin_splitting_meV": 0, "conduction_spin_splitting_coefficient_α_eV_Å": 0}, "structure": {"cell": {"a": 9.232, "b": 6.027, "c": 11.107, "beta": 116.35}, "sites": [["Ca", "4e", 0.0476, 0.0766, 0.3793], ["Ca", "4e", 0.155, 0.0837, 0.1547], ["Ca", "4e", 0.3533, 0.656, 0.2303], ["Ca", "4e", 0.4222, 0.2443, 0.4557], ["Ge", "4e", 0.2304, 0.6405, 0.4473], ["N", "4e", 0.0884, 0.7466, 0.5144], ["N", "4e", 0.1643, 0.0846, 0.8135], ["N", "4e", 0.3024, 0.612, 0.8839], ["N", "4e", 0.4036, 0.5188, 0.6096]], "relaxed_in": "r²SCAN", "starting_structure": "a measured one from the Crystallography Open Database"}, "ground_state": {"method": "r²SCAN", "program": "dft", "energy_above_hull_meV_per_atom": 0, "magnetic_order": "none"}, "notes_on_the_results": {"notes": ["Without the coupling, neither edge is a threefold level that lies clear of the other bands, so no split-off energy is given."]}, "run_times": {"this_property": ["r²SCAN+SOC single point with band energies (36 atoms, 16 k-points, with a search for the band edges over many further k-points): 43 s on 16 vCPUs (AMD EPYC)."]}}